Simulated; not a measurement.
{"series": "on α-cristobalite SiO₂(101) with 4.9 single silanols per nm²: first CoL₂ binds at O–H and loses L as HL; and in this step HCOOH replaces the grafted group's L with O₂CH, releasing HL", "what_changes": "the ligand L", "about": "These values are gathered from the members' own records, and the series may have further members that aren't given here. A pair of members is compared in the methods that have both. The methods disagree on it if two put it in opposite orders, each by more than any stated margin, and it's otherwise too close to tell if one is within that margin. Signs are counted likewise. A percentage is null where the mean size is within the margin. Agreement between methods doesn't show that they're right.", "quantities": [{"quantity": "the barrier from the lowest earlier minimum on the surface to the saddle, in eV", "methods_and_checks": ["Plane-wave PAW DFT on slabs in the DFT code, with no zero-point terms. A learned potential proposed the structures, r²SCAN+rVV10 converged them, and any other method is a single point on those. This sort of step missed our check against measurements. Against 4 measured apparent activation energies, of silanes with silica's OH and of water with Al–CH₃, with zero-point terms added, r²SCAN+rVV10 was off by 0.27 eV on average (31% of their mean size), and too low in 2. On the same structures the error was 0.26 eV (30%) in HSE06-D3(BJ), 0.28 eV (33%) in rev-vdW-DF2, 0.48 eV (56%) in RPBE. Of 5 differences over 0.3 eV between those cases, r²SCAN+rVV10 had the right sign in 3, and was off by 0.45 eV (55%) on average. One reference was measured in supercritical CO₂, and one is our slope through two measured rates. No barrier of a metal precursor, or on a nitride, was checked. As a rough test of energies, one molecule's ligand exchanges in r²SCAN+rVV10 released this share of a whole cycle's measured heat, which includes the film's condensation: 72% for Al₂O₃. RPBE has no dispersion term, so can put a state that dispersion binds, as it does a large adsorbed molecule, far too high. The methods' agreement is therefore also counted without it."], "members": [{"member": "Cp", "note": "Its own record lists a doubt. ", "r²SCAN+rVV10": 0.77, "HSE06-D3(BJ)": 0.43, "rev-vdW-DF2": 1.19, "RPBE": 0.86, "ωB97M-V": 0.71}, {"member": "iPr-amd", "note": "Its own record lists a doubt. Its path was built on a form of the surface that lies above the prepared one, by 0.41 eV in r²SCAN+rVV10.", "r²SCAN+rVV10": 0.16, "HSE06-D3(BJ)": 0.17, "rev-vdW-DF2": 0.18, "RPBE": 0.14, "ωB97M-V": 0.1}], "agreement": {"margin": 0.03, "all methods but RPBE": {"on_each_member's_sign": {"agree": 2, "disagree": 0}, "on_each_pair's_order": {"agree": 1, "disagree": 0}}, "all methods": {"on_each_member's_sign": {"agree": 2, "disagree": 0}, "on_each_pair's_order": {"agree": 1, "disagree": 0}}, "HSE06-D3(BJ) against r²SCAN+rVV10": {"on_each_member's_sign": {"agree": 2, "disagree": 0}, "on_each_pair's_order": {"agree": 1, "disagree": 0}, "mean_difference": -0.165, "mean_absolute_difference_as_percent_of_the_mean_size": 37.6, "mean_absolute_difference_in_changes_between_members_as_percent_of_their_mean_size": 57.4}, "rev-vdW-DF2 against r²SCAN+rVV10": {"on_each_member's_sign": {"agree": 2, "disagree": 0}, "on_each_pair's_order": {"agree": 1, "disagree": 0}, "mean_difference": 0.22, "mean_absolute_difference_as_percent_of_the_mean_size": 47.3, "mean_absolute_difference_in_changes_between_members_as_percent_of_their_mean_size": 65.6}, "ωB97M-V against r²SCAN+rVV10": {"on_each_member's_sign": {"agree": 2, "disagree": 0}, "on_each_pair's_order": {"agree": 1, "disagree": 0}, "mean_difference": -0.06, "mean_absolute_difference_as_percent_of_the_mean_size": 12.9, "mean_absolute_difference_in_changes_between_members_as_percent_of_their_mean_size": 0.0}, "RPBE against r²SCAN+rVV10": {"on_each_member's_sign": {"agree": 2, "disagree": 0}, "on_each_pair's_order": {"agree": 1, "disagree": 0}, "mean_difference": 0.035, "mean_absolute_difference_as_percent_of_the_mean_size": 11.8, "mean_absolute_difference_in_changes_between_members_as_percent_of_their_mean_size": 18.0}}}, {"quantity": "the largest rise on the whole way from the reactants to the products, any desorption included, in eV", "methods_and_checks": ["Plane-wave PAW DFT on slabs in the DFT code, with no zero-point terms. A learned potential proposed the structures, r²SCAN+rVV10 converged them, and any other method is a single point on those. This sort of step missed our check against measurements. Against 4 measured apparent activation energies, of silanes with silica's OH and of water with Al–CH₃, with zero-point terms added, r²SCAN+rVV10 was off by 0.27 eV on average (31% of their mean size), and too low in 2. On the same structures the error was 0.26 eV (30%) in HSE06-D3(BJ), 0.28 eV (33%) in rev-vdW-DF2, 0.48 eV (56%) in RPBE. Of 5 differences over 0.3 eV between those cases, r²SCAN+rVV10 had the right sign in 3, and was off by 0.45 eV (55%) on average. One reference was measured in supercritical CO₂, and one is our slope through two measured rates. No barrier of a metal precursor, or on a nitride, was checked. As a rough test of energies, one molecule's ligand exchanges in r²SCAN+rVV10 released this share of a whole cycle's measured heat, which includes the film's condensation: 72% for Al₂O₃. RPBE has no dispersion term, so can put a state that dispersion binds, as it does a large adsorbed molecule, far too high. The methods' agreement is therefore also counted without it."], "members": [{"member": "Cp", "note": "Its own record lists a doubt. ", "r²SCAN+rVV10": 1.01, "HSE06-D3(BJ)": 0.43, "rev-vdW-DF2": 1.58, "RPBE": 0.86, "ωB97M-V": 0.71}, {"member": "iPr-amd", "note": "Its own record lists a doubt. Its path was built on a form of the surface that lies above the prepared one, by 0.41 eV in r²SCAN+rVV10.", "r²SCAN+rVV10": 1.74, "HSE06-D3(BJ)": 1.65, "rev-vdW-DF2": 1.64, "RPBE": 0.36, "ωB97M-V": 1.67}], "agreement": {"margin": 0.03, "all methods but RPBE": {"on_each_member's_sign": {"agree": 2, "disagree": 0}, "on_each_pair's_order": {"agree": 1, "disagree": 0}}, "all methods": {"on_each_member's_sign": {"agree": 2, "disagree": 0}, "on_each_pair's_order": {"agree": 0, "disagree": 1}}, "HSE06-D3(BJ) against r²SCAN+rVV10": {"on_each_member's_sign": {"agree": 2, "disagree": 0}, "on_each_pair's_order": {"agree": 1, "disagree": 0}, "mean_difference": -0.335, "mean_absolute_difference_as_percent_of_the_mean_size": 24.4, "mean_absolute_difference_in_changes_between_members_as_percent_of_their_mean_size": 67.1}, "rev-vdW-DF2 against r²SCAN+rVV10": {"on_each_member's_sign": {"agree": 2, "disagree": 0}, "on_each_pair's_order": {"agree": 1, "disagree": 0}, "mean_difference": 0.235, "mean_absolute_difference_as_percent_of_the_mean_size": 24.4, "mean_absolute_difference_in_changes_between_members_as_percent_of_their_mean_size": 91.8}, "ωB97M-V against r²SCAN+rVV10": {"on_each_member's_sign": {"agree": 2, "disagree": 0}, "on_each_pair's_order": {"agree": 1, "disagree": 0}, "mean_difference": -0.185, "mean_absolute_difference_as_percent_of_the_mean_size": 13.5, "mean_absolute_difference_in_changes_between_members_as_percent_of_their_mean_size": 31.5}, "RPBE against r²SCAN+rVV10": {"on_each_member's_sign": {"agree": 2, "disagree": 0}, "on_each_pair's_order": {"agree": 0, "disagree": 1}, "mean_difference": -0.765, "mean_absolute_difference_as_percent_of_the_mean_size": 55.6, "mean_absolute_difference_in_changes_between_members_as_percent_of_their_mean_size": 168.5}}}, {"quantity": "the saddle's energy from the gas, in eV", "methods_and_checks": ["Plane-wave PAW DFT on slabs in the DFT code, with no zero-point terms. A learned potential proposed the structures, r²SCAN+rVV10 converged them, and any other method is a single point on those. This sort of step missed our check against measurements. Against 4 measured apparent activation energies, of silanes with silica's OH and of water with Al–CH₃, with zero-point terms added, r²SCAN+rVV10 was off by 0.27 eV on average (31% of their mean size), and too low in 2. On the same structures the error was 0.26 eV (30%) in HSE06-D3(BJ), 0.28 eV (33%) in rev-vdW-DF2, 0.48 eV (56%) in RPBE. Of 5 differences over 0.3 eV between those cases, r²SCAN+rVV10 had the right sign in 3, and was off by 0.45 eV (55%) on average. One reference was measured in supercritical CO₂, and one is our slope through two measured rates. No barrier of a metal precursor, or on a nitride, was checked. As a rough test of energies, one molecule's ligand exchanges in r²SCAN+rVV10 released this share of a whole cycle's measured heat, which includes the film's condensation: 72% for Al₂O₃. RPBE has no dispersion term, so can put a state that dispersion binds, as it does a large adsorbed molecule, far too high. The methods' agreement is therefore also counted without it."], "members": [{"member": "Cp", "note": "Its own record lists a doubt. ", "r²SCAN+rVV10": -0.11, "HSE06-D3(BJ)": 0.04, "rev-vdW-DF2": -0.12, "RPBE": 0.37, "ωB97M-V": 0.23}, {"member": "iPr-amd", "note": "Its own record lists a doubt. Its path was built on a form of the surface that lies above the prepared one, by 0.41 eV in r²SCAN+rVV10.", "r²SCAN+rVV10": -0.59, "HSE06-D3(BJ)": -0.54, "rev-vdW-DF2": -0.5, "RPBE": -0.06, "ωB97M-V": -0.53}], "agreement": {"margin": 0.03, "all methods but RPBE": {"on_each_member's_sign": {"agree": 1, "disagree": 1}, "on_each_pair's_order": {"agree": 1, "disagree": 0}}, "all methods": {"on_each_member's_sign": {"agree": 1, "disagree": 1}, "on_each_pair's_order": {"agree": 1, "disagree": 0}}, "HSE06-D3(BJ) against r²SCAN+rVV10": {"on_each_member's_sign": {"agree": 1, "disagree": 1}, "on_each_pair's_order": {"agree": 1, "disagree": 0}, "mean_difference": 0.1, "mean_absolute_difference_as_percent_of_the_mean_size": 28.6, "mean_absolute_difference_in_changes_between_members_as_percent_of_their_mean_size": 20.8}, "rev-vdW-DF2 against r²SCAN+rVV10": {"on_each_member's_sign": {"agree": 2, "disagree": 0}, "on_each_pair's_order": {"agree": 1, "disagree": 0}, "mean_difference": 0.04, "mean_absolute_difference_as_percent_of_the_mean_size": 14.3, "mean_absolute_difference_in_changes_between_members_as_percent_of_their_mean_size": 20.8}, "ωB97M-V against r²SCAN+rVV10": {"on_each_member's_sign": {"agree": 1, "disagree": 1}, "on_each_pair's_order": {"agree": 1, "disagree": 0}, "mean_difference": 0.2, "mean_absolute_difference_as_percent_of_the_mean_size": 57.1, "mean_absolute_difference_in_changes_between_members_as_percent_of_their_mean_size": 58.3}, "RPBE against r²SCAN+rVV10": {"on_each_member's_sign": {"agree": 1, "disagree": 1}, "on_each_pair's_order": {"agree": 1, "disagree": 0}, "mean_difference": 0.505, "mean_absolute_difference_as_percent_of_the_mean_size": 144.3, "mean_absolute_difference_in_changes_between_members_as_percent_of_their_mean_size": 10.4}}}, {"quantity": "the adsorption energy, in eV", "methods_and_checks": ["Plane-wave PAW DFT on slabs in the DFT code, with no zero-point terms. A learned potential proposed the structures, r²SCAN+rVV10 converged them, and any other method is a single point on those. This sort of step missed our check against measurements. Against 4 measured apparent activation energies, of silanes with silica's OH and of water with Al–CH₃, with zero-point terms added, r²SCAN+rVV10 was off by 0.27 eV on average (31% of their mean size), and too low in 2. On the same structures the error was 0.26 eV (30%) in HSE06-D3(BJ), 0.28 eV (33%) in rev-vdW-DF2, 0.48 eV (56%) in RPBE. Of 5 differences over 0.3 eV between those cases, r²SCAN+rVV10 had the right sign in 3, and was off by 0.45 eV (55%) on average. One reference was measured in supercritical CO₂, and one is our slope through two measured rates. No barrier of a metal precursor, or on a nitride, was checked. As a rough test of energies, one molecule's ligand exchanges in r²SCAN+rVV10 released this share of a whole cycle's measured heat, which includes the film's condensation: 72% for Al₂O₃. RPBE has no dispersion term, so can put a state that dispersion binds, as it does a large adsorbed molecule, far too high. The methods' agreement is therefore also counted without it."], "members": [{"member": "Cp", "note": "Its own record lists a doubt. ", "r²SCAN+rVV10": -0.88, "HSE06-D3(BJ)": -0.39, "rev-vdW-DF2": -1.31, "RPBE": -0.49, "ωB97M-V": -0.48}, {"member": "iPr-amd", "note": "Its own record lists a doubt. Its path was built on a form of the surface that lies above the prepared one, by 0.41 eV in r²SCAN+rVV10.", "r²SCAN+rVV10": -0.75, "HSE06-D3(BJ)": -0.71, "rev-vdW-DF2": -0.68, "RPBE": -0.2, "ωB97M-V": -0.64}], "agreement": {"margin": 0.03, "all methods but RPBE": {"on_each_member's_sign": {"agree": 2, "disagree": 0}, "on_each_pair's_order": {"agree": 0, "disagree": 1}}, "all methods": {"on_each_member's_sign": {"agree": 2, "disagree": 0}, "on_each_pair's_order": {"agree": 0, "disagree": 1}}, "HSE06-D3(BJ) against r²SCAN+rVV10": {"on_each_member's_sign": {"agree": 2, "disagree": 0}, "on_each_pair's_order": {"agree": 0, "disagree": 1}, "mean_difference": 0.265, "mean_absolute_difference_as_percent_of_the_mean_size": 32.5, "mean_absolute_difference_in_changes_between_members_as_percent_of_their_mean_size": 346.2}, "rev-vdW-DF2 against r²SCAN+rVV10": {"on_each_member's_sign": {"agree": 2, "disagree": 0}, "on_each_pair's_order": {"agree": 1, "disagree": 0}, "mean_difference": -0.18, "mean_absolute_difference_as_percent_of_the_mean_size": 30.7, "mean_absolute_difference_in_changes_between_members_as_percent_of_their_mean_size": 384.6}, "ωB97M-V against r²SCAN+rVV10": {"on_each_member's_sign": {"agree": 2, "disagree": 0}, "on_each_pair's_order": {"agree": 0, "disagree": 1}, "mean_difference": 0.255, "mean_absolute_difference_as_percent_of_the_mean_size": 31.3, "mean_absolute_difference_in_changes_between_members_as_percent_of_their_mean_size": 223.1}, "RPBE against r²SCAN+rVV10": {"on_each_member's_sign": {"agree": 2, "disagree": 0}, "on_each_pair's_order": {"agree": 1, "disagree": 0}, "mean_difference": 0.47, "mean_absolute_difference_as_percent_of_the_mean_size": 57.7, "mean_absolute_difference_in_changes_between_members_as_percent_of_their_mean_size": 123.1}}}, {"quantity": "the reaction energy, in eV", "methods_and_checks": ["Plane-wave PAW DFT on slabs in the DFT code, with no zero-point terms. A learned potential proposed the structures, r²SCAN+rVV10 converged them, and any other method is a single point on those. This sort of step missed our check against measurements. Against 4 measured apparent activation energies, of silanes with silica's OH and of water with Al–CH₃, with zero-point terms added, r²SCAN+rVV10 was off by 0.27 eV on average (31% of their mean size), and too low in 2. On the same structures the error was 0.26 eV (30%) in HSE06-D3(BJ), 0.28 eV (33%) in rev-vdW-DF2, 0.48 eV (56%) in RPBE. Of 5 differences over 0.3 eV between those cases, r²SCAN+rVV10 had the right sign in 3, and was off by 0.45 eV (55%) on average. One reference was measured in supercritical CO₂, and one is our slope through two measured rates. No barrier of a metal precursor, or on a nitride, was checked. As a rough test of energies, one molecule's ligand exchanges in r²SCAN+rVV10 released this share of a whole cycle's measured heat, which includes the film's condensation: 72% for Al₂O₃. RPBE has no dispersion term, so can put a state that dispersion binds, as it does a large adsorbed molecule, far too high. The methods' agreement is therefore also counted without it."], "members": [{"member": "Cp", "note": "Its own record lists a doubt. ", "r²SCAN+rVV10": 0.02, "HSE06-D3(BJ)": -0.08, "rev-vdW-DF2": 0.15, "RPBE": -0.05, "ωB97M-V": -0.11}, {"member": "iPr-amd", "note": "Its own record lists a doubt. Its path was built on a form of the surface that lies above the prepared one, by 0.41 eV in r²SCAN+rVV10.", "r²SCAN+rVV10": 0.04, "HSE06-D3(BJ)": 0.06, "rev-vdW-DF2": 0.09, "RPBE": -0.63, "ωB97M-V": 0.02}], "agreement": {"margin": 0.03, "all methods but RPBE": {"on_each_member's_sign": {"agree": 0, "disagree": 1, "too_close_to_tell": 1}, "on_each_pair's_order": {"agree": 0, "disagree": 1}}, "all methods": {"on_each_member's_sign": {"agree": 0, "disagree": 2}, "on_each_pair's_order": {"agree": 0, "disagree": 1}}, "HSE06-D3(BJ) against r²SCAN+rVV10": {"on_each_member's_sign": {"agree": 1, "disagree": 0, "too_close_to_tell": 1}, "on_each_pair's_order": {"agree": 0, "disagree": 0, "too_close_to_tell": 1}, "mean_difference": -0.04, "mean_absolute_difference_as_percent_of_the_mean_size": null, "mean_absolute_difference_in_changes_between_members_as_percent_of_their_mean_size": null}, "rev-vdW-DF2 against r²SCAN+rVV10": {"on_each_member's_sign": {"agree": 1, "disagree": 0, "too_close_to_tell": 1}, "on_each_pair's_order": {"agree": 0, "disagree": 0, "too_close_to_tell": 1}, "mean_difference": 0.09, "mean_absolute_difference_as_percent_of_the_mean_size": null, "mean_absolute_difference_in_changes_between_members_as_percent_of_their_mean_size": null}, "ωB97M-V against r²SCAN+rVV10": {"on_each_member's_sign": {"agree": 0, "disagree": 0, "too_close_to_tell": 2}, "on_each_pair's_order": {"agree": 0, "disagree": 0, "too_close_to_tell": 1}, "mean_difference": -0.075, "mean_absolute_difference_as_percent_of_the_mean_size": null, "mean_absolute_difference_in_changes_between_members_as_percent_of_their_mean_size": null}, "RPBE against r²SCAN+rVV10": {"on_each_member's_sign": {"agree": 0, "disagree": 1, "too_close_to_tell": 1}, "on_each_pair's_order": {"agree": 0, "disagree": 0, "too_close_to_tell": 1}, "mean_difference": -0.37, "mean_absolute_difference_as_percent_of_the_mean_size": null, "mean_absolute_difference_in_changes_between_members_as_percent_of_their_mean_size": null}}}]}